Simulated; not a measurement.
{"formula": "Ca2MgZn7", "space_group": "P-4m2", "property": "relaxed structure and formation energy", "method": {"name": "r²SCAN", "program": "dft", "known_error": "On alloys and other crystals with few anions or none in our tests, it missed measured formation enthalpies by 0.05 eV per atom and volumes by 1.5% on average. Its competing phases and elements may have used any of our builds. Put on one zero, their energies agreed within 0.13 meV per atom in nine of ten, but about one magnetic run in fifty ended in another state."}, "notes": ["A learned potential took the relaxation's first steps, and DFT finished it. No distortion of lower symmetry was looked for, except any that an order of spins or orbitals brings, so the crystal may be unstable against one.", "The hull is built from a list of measured and predicted phases of these elements, in the same method. Most of those were relaxed by a learned potential and then loosely by DFT, which in a few left the potential's cell as it was.", "The states at the Fermi level are averaged over about 0.1 eV.", "A label such as Zn1 counts that element's sites, in the structure's order.", "The formation energy is relative to fcc Ca, hcp Mg and hcp Zn.", "Our list of phases has no other structure of this formula, so none was compared."], "values": {"formation_energy_eV_per_atom": -0.227, "energy_above_hull_meV_per_atom": 53, "cohesive_energy_eV_per_atom": 1.84, "band_gap_eV": 0.0, "states_at_fermi_level_per_eV_per_atom": 0.45, "unenhanced_sommerfeld_coefficient_mJ_per_K2_per_mol_of_atoms": 1.07, "density_g_per_cm3": 4.83, "volume_Å3_per_atom": 19.34, "magnetic_order": "none", "dimensions_of_bonding": 3, "is_polar": false, "nearest_neighbours_Å": {"Zn–Zn": 2.47, "Mg–Zn": 2.68, "Ca–Zn": 3.18}, "neighbours": {"Ca": "14 Zn at 3.18 to 3.61 Å and 2 Mg at 3.61 Å", "Mg": "8 Zn (4 at 2.68 and 4 at 2.94 Å) and 4 Ca at 3.61 Å [distorted cuboctahedron]", "Zn1": "4 Zn at 2.68 Å, 4 Mg at 2.94 Å and 4 Ca at 3.61 Å [distorted cuboctahedron]", "Zn2 and Zn3": "8 Zn (4 at 2.53 and 4 at 2.94 Å) and 4 Ca at 3.36 Å [distorted cuboctahedron]", "Zn4": "5 Zn (1 at 2.47 and 4 at 2.53 Å) and 4 Ca at 3.18 Å", "Zn5": "3 Zn (1 at 2.47 and 2 at 2.68 Å), 2 Mg at 2.68 Å and 4 Ca at 3.20 Å"}, "lowest_mixture_of_other_formulas": [{"formula": "CaMgZn5", "space_group": "Pnma", "share_of_atoms": 0.7, "formation_energy_eV_per_atom": -0.263, "structure_is_from": "Alexandria"}, {"formula": "CaZn2", "space_group": "Imma", "share_of_atoms": 0.3, "formation_energy_eV_per_atom": -0.318, "structure_is_from": "the Materials Project"}], "energy_above_that_mixture_meV_per_atom": 53}, "structure": {"cell": {"a": 4.16, "c": 11.177}, "sites": [["Ca", "2g", 0, 0.5, 0.2643], ["Mg", "1a", 0, 0, 0], ["Zn", "1b", 0.5, 0.5, 0], ["Zn", "1c", 0.5, 0.5, 0.5], ["Zn", "1d", 0, 0, 0.5], ["Zn", "2g", 0, 0.5, 0.6284], ["Zn", "2g", 0, 0.5, 0.8493]], "relaxed_in": "r²SCAN", "before_relaxation": {"source": "a calculated one from the Alexandria database", "space_group": "P-4m2", "cell": {"a": 4.156, "c": 11.568}, "sites": [["Ca", "2g", 0, 0.5, 0.2594], ["Mg", "1a", 0, 0, 0], ["Zn", "1b", 0.5, 0.5, 0], ["Zn", "1c", 0.5, 0.5, 0.5], ["Zn", "1d", 0, 0, 0.5], ["Zn", "2g", 0, 0.5, 0.6355], ["Zn", "2g", 0, 0.5, 0.8511]]}}, "notes_on_the_results": {"notes": ["The relaxed crystal is itself among the listed phases, one from Alexandria.", "No lower state came from starting with parallel spins."]}, "run_times": {"relaxation_and_ground_state": ["The learned potential PET-MAD, first guess at the structure, which DFT may not use (10 atoms): 16 s on 4 vCPUs (AMD EPYC).", "r²SCAN single point, 5 runs (10 atoms): from 12 s (196 k-points, light settings) to 23 s (432 k-points) on 4 vCPUs (AMD EPYC), summing to 99 s.", "r²SCAN relaxation (10 atoms, 196 k-points, 5 steps): 29 s on 4 vCPUs (AMD EPYC).", "r²SCAN single point with band energies (10 atoms, 256 k-points, bands at 115 k-points): 11 s on 16 vCPUs (AMD EPYC).", "Together these used 13 vCPU-minutes."]}}